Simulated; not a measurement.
{"material": "amorphous Ga₆₂In₃₈ oxide", "nominal_atomic_percent": {"Ga": 24.8, "In": 15.2, "O": 60.0}, "how_its_cells_were_made": "The learned potential PET-MAD-S 1.6 cooled 6 melts of about 100 atoms (starting temperature 3200 to 3600 K) at 70 to 80 K/ps, with its pressure corrected to DFT's, to 45% of their starting temperature, and then to 300 K in a few ps. VASP, in r²SCAN+rVV10 without spin, then relaxed each glass's atoms and volume at 0 K. Springs kept the hot anions from pairing. So fast a quench leaves more disorder than a real glass has, and the composition may really crystallise or unmix.", "cell": "Number 1 of 6. One cell's values scatter about the glass's.", "atoms_in_the_cell": {"Ga": 25, "In": 15, "O": 60}, "structure": {"method": "A learned potential's quench, last relaxed in r²SCAN+rVV10 by our DFT code.", "cubic_cell_side_angstrom": 10.73, "positions_angstrom": {"Ga": [[7.9, 7.43, 3.65], [7.1, 7.5, 0.54], [4.83, 4.78, 8.4], [0.07, 6.29, 4.25], [5.33, 1.67, 2.69], [2.58, 7.42, 3.19], [3.96, 2.27, 10.51], [0.0, 9.4, 3.61], [10.23, 5.2, 6.93], [5.19, 5.1, 3.64], [8.1, 1.97, 5.79], [6.4, 3.98, 0.72], [9.36, 3.41, 0.63], [8.25, 10.42, 2.19], [3.9, 5.38, 0.55], [10.66, 1.84, 3.42], [10.19, 0.42, 0.31], [7.27, 2.61, 8.58], [3.39, 5.8, 5.85], [8.39, 5.53, 9.68], [2.19, 3.26, 7.33], [5.42, 3.09, 5.72], [3.98, 8.98, 5.69], [10.53, 2.54, 8.43], [1.74, 3.18, 1.74]], "In": [[1.56, 5.46, 9.51], [8.42, 4.28, 3.72], [7.08, 5.75, 6.3], [10.27, 10.55, 6.61], [4.71, 7.92, 8.77], [2.19, 8.91, 0.49], [2.68, 1.02, 4.73], [5.15, 9.39, 2.75], [1.42, 7.76, 6.38], [7.32, 9.98, 9.34], [4.98, 0.81, 7.54], [7.16, 9.45, 6.03], [10.31, 8.3, 9.1], [10.5, 6.72, 1.27], [2.14, 10.7, 8.58]], "O": [[8.59, 5.36, 7.86], [10.62, 3.25, 2.0], [3.13, 4.89, 7.59], [2.54, 1.84, 0.81], [1.53, 5.85, 5.55], [9.57, 5.34, 5.23], [7.33, 3.69, 5.58], [0.98, 7.33, 10.43], [0.86, 9.25, 7.61], [1.21, 6.23, 2.81], [8.88, 9.12, 3.31], [0.76, 1.18, 7.61], [5.05, 4.95, 5.68], [9.94, 2.03, 10.19], [8.89, 9.47, 8.05], [9.26, 6.32, 2.88], [6.2, 1.33, 5.91], [7.8, 7.58, 5.53], [0.34, 3.59, 6.87], [5.75, 3.3, 7.71], [5.22, 3.14, 3.8], [6.6, 0.27, 2.63], [3.57, 7.53, 6.82], [6.9, 5.76, 3.92], [9.99, 5.03, 10.6], [6.08, 8.61, 10.26], [0.67, 10.11, 10.18], [4.65, 4.02, 10.1], [3.55, 1.53, 8.87], [3.56, 6.45, 9.85], [6.88, 5.77, 0.02], [8.52, 10.28, 0.34], [9.22, 2.43, 4.35], [3.64, 8.21, 1.85], [0.82, 8.73, 2.11], [2.52, 8.69, 4.56], [7.74, 3.62, 10.01], [5.45, 2.27, 0.96], [5.15, 5.03, 1.79], [0.56, 0.21, 4.61], [10.65, 8.06, 4.94], [8.78, 2.17, 7.6], [5.51, 9.02, 4.76], [3.4, 2.51, 6.12], [1.43, 3.41, 9.09], [2.21, 4.75, 0.84], [8.86, 7.42, 10.46], [3.34, 10.54, 6.49], [6.77, 8.07, 2.24], [1.7, 2.44, 3.52], [5.86, 6.25, 8.03], [4.04, 0.44, 3.24], [8.55, 0.14, 5.59], [3.34, 9.35, 9.55], [6.44, 1.06, 9.08], [5.81, 9.49, 7.63], [0.36, 6.52, 7.96], [3.79, 6.27, 4.01], [7.9, 3.58, 1.82], [10.0, 0.57, 2.17]]}}, "density": {"method": "The volume that VASP's r²SCAN+rVV10 gave after the learned potential's quench.", "known_error": "It was 4% from the measured density (root mean square) in 45 oxide glasses and dense films.", "g_per_cm3": 5.95}, "thermal_conductivity": {"method": "Calculated by the harmonic theory of Allen and Feldman, in r²SCAN+rVV10 without spin, by our plane-wave PAW DFT code. That relaxed the cell's atoms again at its volume, to 0.003 eV/Å, and found its force constants by perturbation theory, at 500 eV and Γ. They were interpolated to 4×4×4 wavevectors, with the long-ranged forces of the Born charges. A mode's diffusivity sums its couplings to the others by the heat flux, and we gave that sum's delta function a Gaussian's standard deviation of 1.1 meV, which is four spacings of the lower half of the modes. The modes have Bose–Einstein statistics, and the structure is frozen at every temperature. Anharmonicity, the long free paths of sound waves, any electrons' heat and a film's interfaces are left out.", "known_error": "It usually reads low, and it failed its check on films. For about 55 bulk oxide glasses at room temperature, it gave a median 0.8 of the measured value, and 0.65 to 1.1 for eight in ten. About a quarter of those were measured as diffusivities, which we multiplied by our own heat capacities. For 19 oxide and nitride films the median was 0.8 too, but that range was 0.5 to 1.6, and it predicted the changes between one laboratory's films no better than assuming none. In–Zn and In–Ga–Zn oxides read 0.45 to 0.75, and no oxide of Hf or Zr could be checked. Other temperatures are nearly unchecked, and the cold values can be much lower still, as Si₃N₄'s was at 100 K.", "cautions": ["Some of these results are doubtful; see the notes after them."], "at_300_k_w_per_m_k": 0.814, "along_x_y_and_z_at_300_k_w_per_m_k": [0.827, 0.765, 0.85], "by_temperature_w_per_m_k": {"100 K": 0.453, "150 K": 0.598, "200 K": 0.697, "250 K": 0.766, "300 K": 0.814, "400 K": 0.873, "500 K": 0.906, "600 K": 0.925}, "notes_on_the_results": {"cautions": ["In this cell, some interpolated modes away from Γ are imaginary, and are left out."]}}, "dielectric_response": {"method": "Perturbation theory in r²SCAN+rVV10 by our DFT code, on a shifted 2×2×2 mesh, with the ions' part from the harmonic modes at Γ. One soft mode can dominate that part in a cell.", "known_error": "These weren't themselves checked against measurements. In 356 oxide cells both constants were a median 2% above those of a method in VASP, whose static constant erred by about 25% against measured oxides. That one was 1.6 to 1.8 times too high for five of nine films with much La or Zr, and only 0.4 to 0.6 of the four highest measured constants, those of Nb₂O₅, SrTa₂O₆, LaLuO₃ and a bismuth borate.", "electronic_dielectric_constant": 3.91, "static_dielectric_constant": 21.6, "mean_born_charges_e": {"Ga": 2.95, "In": 3.26, "O": -2.05}}, "run_times": ["r²SCAN+rVV10 relaxation, perturbation theory with a field and Allen–Feldman sums in our DFT code (100 atoms): 695 s on 16 vCPUs (AMD EPYC)."]}